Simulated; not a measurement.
{"formula": "KV(SO4)2", "space_group": "C2/m", "property": "band gap and magnetic moments under pressure", "method": {"name": "r²SCAN+U (U = 1 eV on V), from cells of slightly less and more volume with the shape and atoms relaxed, at 0 K", "program": "dft", "known_error": "In our tests of r²SCAN on nine mostly stiff crystals without moments, the gap's dE/d ln V was on average 1.0 eV from the measured one and its dE/dP 7 meV per GPa, though a soft crystal's error per GPa can be many times that, and those tests say nothing of a magnet's slopes."}, "notes": ["The remaining notes are on the crystal's structure and ground state.", "In our tests on oxides, the gap in r²SCAN with a U missed measured ones by 0.5 eV on average, and was about as often too wide as too narrow.", "r²SCAN+U can choose the wrong magnetic order, or give one to a crystal that really has none."], "caution": "Some of these results are doubtful; see the notes after them.", "values": {"gap_slope_with_pressure_meV_per_GPa": 4.7, "gap_slope_with_log_volume_eV": -0.15, "least_direct_gap_slope_with_log_volume_eV": -0.12, "log_moment_slope_with_log_volume": 0.03, "hydrostatic_bulk_modulus_GPa": 31.4}, "structure": {"cell": {"a": 8.212, "b": 5.167, "c": 7.846, "beta": 94.23}, "sites": [["K", "2a", 0, 0, 0], ["V", "2c", 0, 0, 0.5], ["S", "4i", 0.3711, 0, 0.7011], ["O", "4i", 0.2421, 0, 0.5611], ["O", "4i", 0.3128, 0, 0.8705], ["O", "8j", 0.0225, 0.2673, 0.3186]], "relaxed_in": "r²SCAN+U (U = 1 eV on V)", "starting_structure": "a calculated one from the Materials Cloud three-dimensional crystals database, as copied in the data set Massive Atomic Diversity"}, "ground_state": {"method": "r²SCAN+U", "program": "dft", "energy_above_hull_meV_per_atom": 0, "band_gap_eV": 1.56, "magnetic_order": "antiferromagnetic", "kind_of_order_is_decided_in_this_method": false}, "notes_on_the_results": {"notes": ["With 2% less and more volume (steps of 0.02 in ln V), and the shape and atoms relaxed, in the same magnetic order, the pressure changes by +0.66 and −0.59 GPa, which is a bulk modulus of 31.4 GPa. Each 1% of volume changes a by 0.39%, b by 0.04% and c by 0.55%, and the angles too.", "The r²SCAN+U gap changes by +3 meV when squeezed and by −3 meV when stretched, so dE/d ln V is −0.15 eV and dE/dP is 4.7 meV per GPa.", "The least direct gap changes by +3 meV when squeezed and by −2 meV when stretched, so its dE/d ln V is −0.12 eV and its dE/dP is 3.9 meV per GPa.", "The integral of the spin density's size, which is 0.18 μB per atom, changes by −0.06% when squeezed and by +0.07% when stretched, so d ln m/d ln V is 0.03.", "A slope of under 1 eV in the volume is within the method's error, so even its sign is unsure.", "The remaining notes are on the crystal's structure and ground state.", "The magnetic order is undecided, since the lowest states are too close to rank with confidence.", "The gap depends on the order: in r²SCAN+U and on the same k-points, another state, with a net moment of 2.0 μB per formula unit, has a gap that is 0.38 eV narrower."]}, "run_times": {"this_property": ["r²SCAN+U relaxation in a fixed cell, 11 runs (24 atoms, 128 k-points, spin-polarised): from 42 s (2 steps) to 2.0 min (7 steps) on 16 vCPUs (AMD EPYC), summing to 14 min.", "r²SCAN+U single point with band energies, 3 runs (24 atoms, 128 k-points, spin-polarised): from 34 s (bands at 76 k-points) to 47 s (bands at 82 k-points) on 16 vCPUs (AMD EPYC), summing to 2.1 min.", "Together these used 4.3 vCPU-hours."]}}